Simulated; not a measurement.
{"kind": "a ferroelectric domain wall's energy and its barrier to moving", "material": "HfO₂", "phase": "the polar orthorhombic phase (Pca2₁), with its long axis a, its polar and spacer layers of oxygen stacked along b, and its polar axis c. Its non-polar parent is taken as the cubic fluorite", "condition": "a bulk crystal strained across its polar axis, by 0% along a and −1.5% along b, with c relaxed, as in a film", "wall": "180° wall on (100), with the tetragonal pattern reversed and the polar layers in register", "domains": "B is A under the operation (a,b,−c) about a cation's site of the cubic fluorite. The tetragonal pattern is the oxygen columns' alternating shift along a.", "route": "As the wall moves, the threefold oxygens pass through the cations' plane, into the next tetrahedron along c.", "method": "Plane-wave PAW DFT at 0 K, with no applied field and no zero-point energy, in our DFT code, whose builds are named with the runs below. The main method is r²SCAN+rVV10, on whose forces the structures were relaxed. The periodic cell has 120 sites and two walls, and is 52 Å long. Its first two vectors are the single domain's, and its third was free, under that domain's own stress, so that the energies are enthalpies. The two domains were joined at a plane and relaxed, from 1 start. The learned potential PET-MAD then relaxed 15 shaken or shifted copies of one wall, and DFT tried 3 of the other forms that it found. The step is a climbing elastic band of 7 images, on which one wall moves by 2.62 Å to its next like place, everywhere at once. PET-MAD relaxed 4 starting paths, and DFT 1 of them, with steps that the potential proposed. For those starts and steps, a rough term for long-range electric fields was added to the potential. All that was done again in r²SCAN and PBEsol, each from its own relaxed crystal. The values in LDA and HSE06 are single points on the main method's structures, stretched to each one's own lattice, which tend to agree better than separate relaxations would. Our DFT code's energies are on a 4×4×1 k-mesh through Γ, where the relaxations had it shifted, at a cutoff of 540 eV (510 in HSE06). Its search for lower electronic states was on for each of those points, which were closed shells, without spin. A real wall moves far more easily, by small nuclei and with the help of heat.", "numerical_checks": "In a few early wurtzites and PbTiO₃, VASP's wall energies and barriers on the same structures lay within 3% of these. In 19 walls a search three times as wide changed no energy by over 0.1%, and lowered no barrier by over 3.4 mJ/m² (7%). In short cells of 17 wurtzites and PbTiO₃ the RPA's wall energies lay 3 to 14% over r²SCAN's, and its barriers within 9%. In AgI, CuI and CuBr its energies were 25 to 290% higher, and its barriers up to 41%. In nine fluorites its energies lay within 3%, but for the Pbca wall's, which were about 10 mJ/m² (35 to 71%) lower, and its barriers were up to 54% higher. In longer cells GaN's values moved by under 1%, and the energy and barrier of PbTiO₃'s 90° wall by 1.5 and 11%.", "series": ["The 180° wall on (100), with the tetragonal pattern reversed and the polar layers in register, moving so that the threefold oxygens pass through the cations' plane, into the next tetrahedron along c, in bulk HfO₂ that is strained across its polar axis, changing the strain along b"], "lab_check": "No measured wall energy, barrier or binding energy was found for HfO₂ or ZrO₂, so these values are unchecked. Of the first twelve 180° walls calculated in Hf₀.₅Zr₀.₅O₂, the main method's lowest is the one that is locally Pbca, which is the one that has been imaged (PMC8814215). That is a weak test, since earlier calculations agree. A preprint's line scans find more La at two of HfO₂'s walls than in the domains (arXiv:2603.15041), and our mark, set beforehand, was that La paired with a vacancy binds by over 0.05 eV at more than half of the walls. It does so at four of the six that were calculated, one of them by only 0.07 eV, and the other two give no binding, since the vacancy hops. That too is weak, as it tests only a sign, and our rule for telling a hop was settled after those runs.", "wall_energy_mJ_per_m2": {"r²SCAN+rVV10": 232.9, "r²SCAN": 254.0, "PBEsol": 228.6, "LDA": 227.3, "HSE06": 275.8}, "energy_of_the_higher_form_that_the_plain_join_relaxed_to_mJ_per_m2": {"r²SCAN+rVV10": 257.7, "LDA": 258.1, "HSE06": 294.3}, "barrier_to_one_step_mJ_per_m2": {"r²SCAN+rVV10": 36.5, "r²SCAN": 33.6, "PBEsol": 38.6, "LDA": 46.7, "HSE06": 38.2}, "agreement": "The methods agree on the sign of the wall's energy, and span 18% of the largest value. The methods agree on the sign of the barrier, and span 28% of the largest value.", "frame": "The wall lies in the xy plane, with the domain A above it and B below, and a step moves it upwards, so that B grows. From the non-polar parent, A's cations are shifted against its anions towards +x, and B's towards −x, and at a 90° wall both towards +z as well. A row is a line of atoms along x.", "in_r²SCAN+rVV10": {"single_domain": {"lattice_Å": {"a": 5.231, "b": 4.942, "c": 5.069}, "tensile_stress_GPa": {"a": -1.9, "b": -5.6, "c": 0.0}, "change_of_polarisation_as_the_wall_passes_by_Berry_phases_µC_per_cm2": 134.9}, "expansion_across_the_wall_pm": -5, "offset_of_A's_cation_lattice_from_B's_along_x_and_y_pm": [-20, 0], "rows_across_the_wall": {"columns": "element, height above the wall (Å), shift along x (Å) from the middle of its four cations in the cubic parent", "rows": ["O -7.8 0.595", "O -7.8 -0.005", "O -5.2 0.603", "O -5.2 -0.007", "O -2.6 0.652", "O -2.6 -0.021", "O 0.0 1.267", "O 0.0 0.000", "O 2.6 -0.652", "O 2.6 0.021", "O 5.2 -0.603", "O 5.2 0.007", "O 7.8 -0.595", "O 7.8 0.005"]}, "bonds_and_charges": {"about": "An ion's neighbours are the counter-ions within 1.27 times the mean of its three shortest bonds.", "in_a_domain": {"Hf": {"ions_by_number_of_neighbours": {"7": 4}, "shortest_mean_longest_bond_Å": [2.017, 2.137, 2.214], "least_and_most_Bader_charge": [2.73, 2.73]}, "O": {"least_and_most_Bader_charge": [-1.37, -1.36]}}, "within_2.9_Å_of_the_wall": {"O": {"least_and_most_Bader_charge": [-1.38, -1.34]}, "Hf": {"ions_by_number_of_neighbours": {"7": 4}, "shortest_mean_longest_bond_Å": [2.003, 2.147, 2.314], "least_and_most_Bader_charge": [2.72, 2.72]}}, "the_same_at_the_top_of_the_step": {"O": {"least_and_most_Bader_charge": [-1.37, -1.34]}, "Hf": {"ions_by_number_of_neighbours": {"6": 1, "7": 3}, "shortest_mean_longest_bond_Å": [1.989, 2.138, 2.309], "least_and_most_Bader_charge": [2.72, 2.73]}}}, "step": {"wall's_area_in_the_cell_Å2": 25.1, "images'_energies_meV": [0, 10, 43, 56, 44, 57, 44, 10, 0], "share_of_the_step's_dipole_by_formal_charges": [0.0, 0.08, 0.2, 0.31, 0.53, 0.69, 0.81, 0.94, 1.0], "furthest_move": "O, by 0.74 Å", "order": "The cell's 2 moving rows go partly out of step."}}, "in_r²SCAN": {"lattice_Å": {"a": 5.246, "b": 4.955, "c": 5.084}, "tensile_stress_GPa": {"a": -1.8, "b": -5.6, "c": 0.0}, "change_of_polarisation_as_the_wall_passes_by_Berry_phases_µC_per_cm2": 137.4}, "in_PBEsol": {"lattice_Å": {"a": 5.228, "b": 4.942, "c": 5.068}, "tensile_stress_GPa": {"a": -1.8, "b": -5.3, "c": 0.0}, "change_of_polarisation_as_the_wall_passes_by_Berry_phases_µC_per_cm2": 134.6}, "band_edges": {"about": "On the k-mesh, with the potentials lined up in the middles of the domains.", "r²SCAN+rVV10": {"gap_of_a_single_domain_eV": 4.993, "gap_of_the_cell_with_walls_eV": 4.723, "shifts_of_its_valence_and_conduction_edges_eV": [0.19, -0.08]}, "HSE06": {"gap_of_a_single_domain_eV": 6.124, "gap_of_the_cell_with_walls_eV": 5.865, "shifts_of_its_valence_and_conduction_edges_eV": [0.19, -0.07]}}, "structure_in_r²SCAN+rVV10": {"about": "The atoms within 5.5 Å of the plane where the domains were joined, in Å.", "cell": [[5.069, 0.0, 0.0], [0.0, 4.942, 0.0], [-0.075, -0.095, 52.231]], "atoms": ["Hf 0.102 -0.105 -5.026", "Hf 2.630 2.559 -5.379", "O 1.349 3.461 -3.861", "O 3.886 3.501 -3.964", "O -0.476 0.810 -3.186", "O 1.989 0.830 -4.549", "Hf 0.129 2.574 -2.432", "Hf 2.626 -0.094 -2.771", "O 1.260 4.118 -1.299", "O 3.794 3.781 -1.299", "O 0.268 1.736 -0.550", "O 2.251 1.736 -2.047", "Hf -0.106 -0.094 0.173", "Hf 2.391 2.574 -0.166", "O 1.171 3.461 1.263", "O 3.703 3.501 1.366", "O 0.530 0.830 1.951", "O 2.996 0.810 0.588", "Hf -0.110 2.559 2.781", "Hf 2.418 -0.105 2.428", "O 1.165 3.919 3.849", "O 3.697 3.913 3.983", "O 0.558 1.602 4.544", "O 3.083 1.606 3.257", "Hf -0.107 -0.103 5.395", "Hf 2.424 2.557 5.040"]}, "run_times": ["r²SCAN+rVV10 relaxation of the unit cell in our DFT code, with starts or steps proposed by the learned potential PET-MAD, and its Berry phases, 2 runs (12 atoms): 73 to 414 s each on 8 vCPUs (AMD EPYC, Intel Xeon).", "r²SCAN+rVV10 relaxations and elastic bands of a clean wall in our DFT code, with starts or steps proposed by the learned potential PET-MAD and a rough term for long-range fields (120 atoms): 2,599 s on 16 vCPUs (AMD EPYC).", "r²SCAN+rVV10 single points in our DFT code, with a search for lower electronic states (120 atoms): 886 s on 16 vCPUs (AMD EPYC).", "LDA relaxation of the unit cell in our DFT code, with starts or steps proposed by the learned potential PET-MAD, and its Berry phases, 2 runs (12 atoms): 55 to 126 s each on 8 vCPUs (AMD EPYC).", "LDA single points in our DFT code, with a search for lower electronic states (120 atoms): 269 s on 16 vCPUs (AMD EPYC).", "HSE06 relaxation of the unit cell in our DFT code, with starts or steps proposed by the learned potential PET-MAD, 2 runs (12 atoms): 63 to 87 s each on 8 vCPUs (AMD EPYC, Intel Xeon).", "HSE06 single points in our DFT code, with a search for lower electronic states (120 atoms): 9,596 s on 32 vCPUs (Intel Xeon).", "r²SCAN relaxation of the unit cell in our DFT code, with starts or steps proposed by the learned potential PET-MAD, and its Berry phases, 2 runs (12 atoms): 61 to 381 s each on 8 vCPUs (AMD EPYC, Intel Xeon).", "r²SCAN relaxations and elastic bands of a clean wall in our DFT code, with starts or steps proposed by the learned potential PET-MAD and a rough term for long-range fields (120 atoms): 5,189 s on 16 vCPUs (Intel Xeon).", "r²SCAN single points in our DFT code, with a search for lower electronic states (120 atoms): 1,349 s on 16 vCPUs (Intel Xeon).", "PBEsol relaxation of the unit cell in our DFT code, with starts or steps proposed by the learned potential PET-MAD, and its Berry phases, 2 runs (12 atoms): 63 to 72 s each on 8 vCPUs (AMD EPYC).", "PBEsol relaxations and elastic bands of a clean wall in our DFT code, with starts or steps proposed by the learned potential PET-MAD and a rough term for long-range fields (120 atoms): 3,479 s on 16 vCPUs (Intel Xeon).", "PBEsol single points in our DFT code, with a search for lower electronic states (120 atoms): 901 s on 16 vCPUs (Intel Xeon)."]}